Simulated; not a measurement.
{"series": "Wet etching by H₂O₂, as an oxidant, with 3 further water molecules: M(OH)–M′ in a ten-atom cage, as on a (111) face", "what_changes": "the elements", "about": "These values are gathered from the members' own records, and the series may have further members that aren't given here. A pair of members is compared in the methods that have both. The methods disagree on it if two put it in opposite orders, each by more than any stated margin, and it's otherwise too close to tell if one is within that margin. Signs are counted likewise. A percentage is null where the mean size is within the margin. Agreement between methods doesn't show that they're right.", "quantities": [{"quantity": "the free-energy barrier at 25 °C, in kJ/mol, as the largest rise from the separate reactants, their complex or an intermediate", "methods_and_checks": ["Each cluster is a free molecule, whose name gives the bond that breaks after a dash, or as atoms 1 and 2 of its SMILES, and one step's rate isn't a film's etch rate. The functionals' values are def2-TZVPD single points by PySCF 2.15.1, in SMD water unless another continuum is named, on B3LYP-D4's structures, which a learned potential proposed, and with B3LYP-D4's vibrations. Any CCSD(T) is Psi4 1.11's DLPNO, with MP2's correction to the basis limit and ωB97M-V's solvation. The separate reactants are the cluster alone, and the etchant with its waters, each at 1 mol/L but for water, which is pure. Every method's barrier is along the path whose top is the lowest found by ωB97M-V, though it may start from a minimum beside that path, and every method's highest free energy is on that same path, which needn't be the lowest by the other methods. These calculations missed their check against measurements. ωB97M-V's barriers are 13 kJ/mol (17%) off on average for molecules in water, and order 49 of 53 clearly different pairs rightly, but its differences are about as far off as the measured ones are large. Against films' etch rates it's 27 kJ/mol (30%) off for Si, Ge and their compounds, and 44 (54%) too low for metals' oxides. It orders only 24 of 35 clear pairs of films rightly, and wrongly makes nitride faster than silica in dilute HF, and Ge slower than Si in H₂O₂.", "In our oxidations by peroxides, ωB97M-V is on average 14 kJ/mol (about 12% of the barrier) above CCSD(T) at 100 highest saddles whose O–O is over 1.7 Å, by up to 49, but on average level with it at 292 shorter ones. So a barrier with a long O–O is probably too high, and its choice between two mechanisms with unlike O–O lengths is unreliable.", "The products' complex is the lowest oxidised form that was found, which may lie further steps beyond the last saddle."], "members": [{"member": "Si(OH)–Si at a corner of a ten-atom cage cut from silicon and capped with H, as on a (111) face", "note": "Oxidation in several steps.", "ωB97M-V": 92.4, "PBE0-D3(BJ)": 88.4, "r²SCAN-D4": 73.8, "LC-ωPBE-D3(BJ)": 111.9, "ωB97M-V in C-PCM": 100.2}, {"member": "Si(OH)–Ge at a corner of a ten-atom cage cut from silicon and capped with H, as on a (111) face, with Si elsewhere", "note": "Oxidation in several steps.", "ωB97M-V": 92.4, "PBE0-D3(BJ)": 83.1, "r²SCAN-D4": 61.8, "LC-ωPBE-D3(BJ)": 114.7, "ωB97M-V in C-PCM": 89.9}, {"member": "Ge(OH)–Si at a corner of a ten-atom cage cut from silicon and capped with H, as on a (111) face, with Si elsewhere", "note": "Oxidation in several steps.", "ωB97M-V": 86.5, "PBE0-D3(BJ)": 85.7, "LC-ωPBE-D3(BJ)": 121.3, "ωB97M-V in C-PCM": 85.4}]}, {"quantity": "the path's highest free energy above the separate reactants at 25 °C, in kJ/mol", "methods_and_checks": ["Each cluster is a free molecule, whose name gives the bond that breaks after a dash, or as atoms 1 and 2 of its SMILES, and one step's rate isn't a film's etch rate. The functionals' values are def2-TZVPD single points by PySCF 2.15.1, in SMD water unless another continuum is named, on B3LYP-D4's structures, which a learned potential proposed, and with B3LYP-D4's vibrations. Any CCSD(T) is Psi4 1.11's DLPNO, with MP2's correction to the basis limit and ωB97M-V's solvation. The separate reactants are the cluster alone, and the etchant with its waters, each at 1 mol/L but for water, which is pure. Every method's barrier is along the path whose top is the lowest found by ωB97M-V, though it may start from a minimum beside that path, and every method's highest free energy is on that same path, which needn't be the lowest by the other methods. These calculations missed their check against measurements. ωB97M-V's barriers are 13 kJ/mol (17%) off on average for molecules in water, and order 49 of 53 clearly different pairs rightly, but its differences are about as far off as the measured ones are large. Against films' etch rates it's 27 kJ/mol (30%) off for Si, Ge and their compounds, and 44 (54%) too low for metals' oxides. It orders only 24 of 35 clear pairs of films rightly, and wrongly makes nitride faster than silica in dilute HF, and Ge slower than Si in H₂O₂.", "In our oxidations by peroxides, ωB97M-V is on average 14 kJ/mol (about 12% of the barrier) above CCSD(T) at 100 highest saddles whose O–O is over 1.7 Å, by up to 49, but on average level with it at 292 shorter ones. So a barrier with a long O–O is probably too high, and its choice between two mechanisms with unlike O–O lengths is unreliable.", "The products' complex is the lowest oxidised form that was found, which may lie further steps beyond the last saddle."], "members": [{"member": "Si(OH)–Si at a corner of a ten-atom cage cut from silicon and capped with H, as on a (111) face", "ωB97M-V": 92.4, "PBE0-D3(BJ)": 88.4, "r²SCAN-D4": 73.8, "LC-ωPBE-D3(BJ)": 111.9, "ωB97M-V in C-PCM": 100.2}, {"member": "Si(OH)–Ge at a corner of a ten-atom cage cut from silicon and capped with H, as on a (111) face, with Si elsewhere", "ωB97M-V": 92.4, "PBE0-D3(BJ)": 83.1, "r²SCAN-D4": 61.8, "LC-ωPBE-D3(BJ)": 114.7, "ωB97M-V in C-PCM": 89.9}, {"member": "Ge(OH)–Si at a corner of a ten-atom cage cut from silicon and capped with H, as on a (111) face, with Si elsewhere", "ωB97M-V": 86.5, "PBE0-D3(BJ)": 85.7, "LC-ωPBE-D3(BJ)": 121.3, "ωB97M-V in C-PCM": 85.4}]}, {"quantity": "the free energy of the whole reaction with the neutral reagent, between separate molecules with no explicit water at 25 °C, in kJ/mol", "methods_and_checks": ["Each cluster is a free molecule, whose name gives the bond that breaks after a dash, or as atoms 1 and 2 of its SMILES, and one step's rate isn't a film's etch rate. The functionals' values are def2-TZVPD single points by PySCF 2.15.1, in SMD water unless another continuum is named, on B3LYP-D4's structures, which a learned potential proposed, and with B3LYP-D4's vibrations. Any CCSD(T) is Psi4 1.11's DLPNO, with MP2's correction to the basis limit and ωB97M-V's solvation. The separate reactants are the cluster alone, and the etchant with its waters, each at 1 mol/L but for water, which is pure.", "Against eight measured equilibria, ωB97M-V's net reactions are 28 kJ/mol (109%) too favourable for the four in which HF replaces a borate's OH, and 6 (47%) off on average for the rest."], "members": [{"member": "Si(OH)–Si at a corner of a ten-atom cage cut from silicon and capped with H, as on a (111) face", "ωB97M-V": -499.2, "PBE0-D3(BJ)": -472.6, "r²SCAN-D4": -487.7, "LC-ωPBE-D3(BJ)": -488.0, "CCSD(T)": -504.8, "ωB97M-V in C-PCM": -501.5}, {"member": "Si(OH)–Ge at a corner of a ten-atom cage cut from silicon and capped with H, as on a (111) face, with Si elsewhere", "ωB97M-V": -426.1, "PBE0-D3(BJ)": -403.5, "r²SCAN-D4": -416.4, "LC-ωPBE-D3(BJ)": -418.4, "ωB97M-V in C-PCM": -424.8}, {"member": "Ge(OH)–Si at a corner of a ten-atom cage cut from silicon and capped with H, as on a (111) face, with Si elsewhere", "ωB97M-V": -422.3, "PBE0-D3(BJ)": -400.2, "r²SCAN-D4": -414.0, "LC-ωPBE-D3(BJ)": -414.2, "ωB97M-V in C-PCM": -421.9}], "agreement": {"margin": 4.0, "all methods": {"on_each_member's_sign": {"agree": 3, "disagree": 0}, "on_each_pair's_order": {"agree": 2, "disagree": 0, "too_close_to_tell": 1}}, "PBE0-D3(BJ) against ωB97M-V": {"on_each_member's_sign": {"agree": 3, "disagree": 0}, "on_each_pair's_order": {"agree": 2, "disagree": 0, "too_close_to_tell": 1}, "mean_difference": 23.8, "mean_absolute_difference_as_percent_of_the_mean_size": 5.3, "mean_absolute_difference_in_changes_between_members_as_percent_of_their_mean_size": 5.9}, "r²SCAN-D4 against ωB97M-V": {"on_each_member's_sign": {"agree": 3, "disagree": 0}, "on_each_pair's_order": {"agree": 2, "disagree": 0, "too_close_to_tell": 1}, "mean_difference": 9.83, "mean_absolute_difference_as_percent_of_the_mean_size": 2.2, "mean_absolute_difference_in_changes_between_members_as_percent_of_their_mean_size": 4.2}, "LC-ωPBE-D3(BJ) against ωB97M-V": {"on_each_member's_sign": {"agree": 3, "disagree": 0}, "on_each_pair's_order": {"agree": 2, "disagree": 0, "too_close_to_tell": 1}, "mean_difference": 9.0, "mean_absolute_difference_as_percent_of_the_mean_size": 2.0, "mean_absolute_difference_in_changes_between_members_as_percent_of_their_mean_size": 4.6}, "ωB97M-V in C-PCM against ωB97M-V": {"on_each_member's_sign": {"agree": 3, "disagree": 0}, "on_each_pair's_order": {"agree": 2, "disagree": 0, "too_close_to_tell": 1}, "mean_difference": -0.2, "mean_absolute_difference_as_percent_of_the_mean_size": 0.3, "mean_absolute_difference_in_changes_between_members_as_percent_of_their_mean_size": 4.7}}}]}